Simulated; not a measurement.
{"formula": "Mg2CdS3", "space_group": "Fdd2", "property": "spin–orbit splittings at the band edges", "method": {"name": "r²SCAN with spin–orbit coupling", "program": "dft", "known_error": "In our tests on 11 semiconductors with no atom heavier than tellurium, r²SCAN's split-off energies were typically 5% under the measured ones (in Carrier and Wei, arXiv:cond-mat/0403409), while its gaps are usually too narrow, and its spin splittings have had only one test against measurement (Sakano et al., arXiv:1205.3005)."}, "notes": ["The bands, and so the gap, were made self-consistent with spin–orbit coupling, with no atom moved.", "The remaining notes are on the crystal's structure and ground state.", "The gap in r²SCAN is typically 20 to 30% too narrow, by our tests."], "caution": "Some of these results are doubtful; see the notes after them.", "structure": {"cell": {"a": 8.102, "b": 24.308, "c": 11.464}, "sites": [["Mg", "8a", 0, 0, 0], ["Mg", "8a", 0, 0, 0.4994], ["Mg", "16b", 0.0008, 0.166, 0.4989], ["Cd", "16b", 0.0007, 0.3319, 0.4992], ["S", "16b", 0.0003, 0.2464, 0.3703], ["S", "16b", 0.0077, 0.0814, 0.8751], ["S", "16b", 0.0073, 0.4171, 0.8775]], "relaxed_in": "r²SCAN", "starting_structure": "a calculated one from the Alexandria database"}, "values": {"r²SCAN_gap_without_the_coupling_eV": 3.08, "r²SCAN_gap_with_the_coupling_eV": 3.06, "valence_top_at": "Γ", "conduction_bottom_at": "Γ", "valence_spin_splitting_meV": 0, "valence_spin_splitting_coefficient_α_eV_Å": "under 0.05", "conduction_spin_splitting_meV": 0, "conduction_spin_splitting_coefficient_α_eV_Å": "under 0.05"}, "ground_state": {"method": "r²SCAN", "program": "dft", "energy_above_hull_meV_per_atom": 21, "magnetic_order": "none"}, "notes_on_the_results": {"notes": ["Without the coupling, the valence edge at Γ has three levels within 39 meV. With it, the second pair of levels there lies 17 meV lower than the first, and the third 72 meV lower. The closest fit to one threefold level has a split-off energy of 56 meV. That doesn't count as a value, since without the coupling another level lies only 53 meV beyond them, and may be among those pairs.", "Without the coupling, the conduction edge isn't a threefold level that lies clear of the other bands, so it gets no split-off energy.", "Spins at the valence edge: the band's two branches lie within 1 meV of each other. Near Γ they have no splitting that is linear in k, or one with a coefficient under 0.05 eV Å.", "Spins at the conduction edge: the band's two branches lie within 1 meV of each other. Near Γ they have no splitting that is linear in k, or one with a coefficient under 0.05 eV Å."]}, "run_times": {"this_property": ["r²SCAN+SOC single point with band energies (24 atoms, 25 k-points, with a search for the band edges over many further k-points): 98 s on 16 vCPUs (AMD EPYC)."]}}